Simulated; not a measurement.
{"formula": "WNi6Ga", "space_group": "P4/mmm", "property": "surface energy and work function", "of": {"face": "(1 0 1)", "termination": "half a plane of NiGa, with 2 Ni at 0.80 Å beneath it as cut"}, "method": {"name": "r²SCAN on a slab", "program": "dft", "known_error": "In our r²SCAN tests, work functions were 0.2 eV too low on average and up to 0.7 (37 faces of 16 crystals), and five elements' mean surface energies within 21% of measurement; compounds' are untested."}, "notes": ["The slab has no spin, so any moment that Ni would take up at the face is left out.", "The surface stress is rough: in our test on one face of a metal, it went from 0.8 to 1.9 N/m with the mesh and the thickness.", "The cut leaves half of one plane on each side, and a face that ends in a whole plane can have very different values.", "The slab is bare and stoichiometric. A learned potential (PET-OMat) chose its cut and starting positions, from which r²SCAN relaxed it. A reconstruction may have been missed, and no other thickness was tried.", "The values leave out spin–orbit coupling."], "values": {"surface_energy_J_per_m2": 2.59, "work_function_eV": 4.61, "tensile_surface_stress_averaged_over_directions_N_per_m": 2.8, "outer_atoms_move_out_from_slab_middle_A": {"Ni": -0.14, "Ga": -0.17}}, "structure": {"cell": {"a": 3.569, "c": 7.118}, "sites": [["W", "1a", 0, 0, 0], ["Ni", "1c", 0.5, 0.5, 0], ["Ni", "1d", 0.5, 0.5, 0.5], ["Ni", "4i", 0, 0.5, 0.2485], ["Ga", "1b", 0, 0, 0.5]], "relaxed_in": "r²SCAN", "starting_structure": "a calculated one from the Open Quantum Materials Database", "slab": {"atoms": 64, "thickness_A": 12.8, "surface_cell": {"a": 7.14, "b": 7.96, "gamma": 90.0}}}, "ground_state": {"method": "r²SCAN", "program": "dft", "energy_above_hull_meV_per_atom": 20, "magnetic_order": "none"}, "notes_on_the_results": {"notes": ["The cut breaks 35.2 Ni–Ni (2.51 to 2.53 Å), 21.1 Ni–Ga (2.52 to 2.53 Å) and 14.1 W–Ni (2.51 to 2.52 Å) bonds per nm², for the two new faces together.", "Another cut of this face gives 2.63 J/m², as the mean of its two sides."]}, "run_times": {"this_property": ["The learned potential PET-OMat, first guess at the structure, which DFT may not use (8 atoms): 7 s on 4 vCPUs (AMD EPYC).", "The learned potential PET-OMat, screening and relaxations of candidate slabs, 3 runs (at most 112 atoms): from 20 s (1 face) to 2.5 min (13 faces) on 16 vCPUs (AMD EPYC), summing to 3.4 min.", "r²SCAN relaxation in a fixed cell, 4 runs (cell with vacuum, 4 steps): from 23 s (16 atoms, 121 k-points) to 3.7 min (64 atoms, 30 k-points) on 16 vCPUs (Intel Xeon), summing to 7.0 min.", "r²SCAN single point, 4 runs: from 24 s (8 atoms, 2,560 k-points) to 53 s (8 atoms, 2,352 k-points) on 4 vCPUs (AMD EPYC), summing to 2.6 min.", "r²SCAN single point, 4 runs: from 49 s (32 atoms, 112 k-points, cell with vacuum) to 1.9 min (64 atoms, 56 k-points, cell with vacuum) on 16 vCPUs, summing to 5.1 min.", "Together these used 4.3 vCPU-hours.", "These runs were for 4 cuts of its faces together."]}}